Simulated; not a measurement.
{"formula": "Cu2HgSnSe2S2", "space_group": "Fmm2", "property": "dielectric response", "method": {"name": "r²SCAN perturbation theory, at 0 K", "program": "dft", "known_error": "In our tests against measurements, in r²SCAN, electronic permittivities were typically 5% off (81 crystals)."}, "notes": ["The remaining notes are on the crystal's structure and ground state.", "r²SCAN puts Cu's and Ag's filled d levels too high, so such a compound's gap is typically 0.6 to 1.1 eV too narrow, and can close."], "caution": "Some of these results are doubtful; see the notes after them.", "values": {"static_permittivity": null, "electronic_permittivity": null, "ionic_permittivity": null, "refractive_index": null, "principal_refractive_indices": null, "birefringence": null, "reflectance_below_the_gap": null, "electronic_polarisability_Å3_per_formula_unit": null, "static_permittivity_tensor": null, "electronic_permittivity_tensor": null, "born_charges_e": null, "infrared_active_frequencies_cm-1": null, "permittivity_that_each_adds": null, "other_optical_frequencies_cm-1": null, "highest_polar_longitudinal_frequency_cm-1": null}, "structure": {"cell": {"a": 8.085, "b": 8.092, "c": 11.226}, "sites": [["Cu", "8b", 0.25, 0.25, 0], ["Hg", "4a", 0, 0, 0.2313], ["Sn", "4a", 0, 0, 0.7334], ["Se", "8c", 0, 0.2435, 0.8793], ["S", "8d", 0.2387, 0, 0.5965]], "relaxed_in": "r²SCAN", "starting_structure": "a calculated one from the Open Quantum Materials Database"}, "ground_state": {"method": "r²SCAN", "program": "dft", "energy_above_hull_meV_per_atom": 25, "magnetic_order": "none"}, "notes_on_the_results": {"notes": ["The k-mesh may be coarse for the vibrations. It wasn't refined further, since a small error in their forces would change the static permittivity by under 4%.", "The numbers that follow are only as calculated, and are too unsure to count as results. In r²SCAN the gap is only 0.07 eV, under our limit of 0.1 eV, below which the response to a field may not be converged.", "Electronic permittivity ε∞, with the ions held: 17.65 along a, 16.71 along b and 17.21 along c, with a mean of 17.19. Well below the gap and above the vibrations, the mean gives a refractive index of 4.146, and the birefringence is 0.113. The least direct gap is only 0.07 eV in r²SCAN, whose gaps are usually too narrow, so the electronic permittivity and the figures that follow from it may be too large. In our tests r²SCAN's ε∞ was 7% above measurement in GaAs, but 29% in Cu₂O, whose band edge has d states.", "Born charges in e, as means over directions: Cu +1.14, Hg +2.92 (principal values +2.56, +3.10 and +3.12), Sn +3.10, Se −1.83 (principal values −2.78, −1.83 and −0.89), S −2.32 (principal values −3.49, −2.04 and −1.43). For a shift and a field along c they are +1.07, +2.56, +3.07, −1.83 and −2.05.", "Static permittivity, with the ions free and the cell held: 24.9 along a, 22.8 along b and 20.5 along c, with a mean of 22.7. Of the 5.53 that the ions add to the mean permittivity, 0.74 comes from the vibration at 230 cm⁻¹ (kinetic energy 85% S), 0.74 from that at 42 cm⁻¹ (45% Hg, 36% Cu and 12% S) and 0.58 from that at 165 cm⁻¹ (67% Se and 22% Cu). The lowest vibration that adds 0.1 or more is at 36 cm⁻¹ (53% Hg, 24% Cu and 21% Se), and adds 0.56. The polar vibrations' mean frequency, weighted by what each adds and taken over inverse squares, is 73 cm⁻¹.", "Optical vibrations at Γ, without the longitudinal shift, run from 36 to 312 cm⁻¹, and number 21. The lowest optical vibration's kinetic energy is 53% Hg, 24% Cu and 21% Se, and the highest one's 84% S and 14% Sn. With the field that a long polar wave brings, the highest frequency in any direction is 315 cm⁻¹.", "Spin–orbit coupling closes the gap in r²SCAN, so these values, which leave it out, may be far off."]}, "run_times": {"this_property": ["r²SCAN DFPT Γ-point phonons, permittivity and Born charges with their ground state (8 atoms, 200 k-points, 14×14×14 k-mesh for the density and further k-points of its own for the field's response): 2.9 min on 16 vCPUs (AMD EPYC)."]}}